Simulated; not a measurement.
{"material": "Pm-3m Ti₃InN(110) on P4/mbm Hf₃Si₂(110)", "family": "joints between two conductors", "design": {"substrate": "Hf3Si2", "film": "Ti3InN", "fit": 1}, "method": "One abrupt interface between two stoichiometric slabs in vacuum, at 0 K, with the film strained to the substrate. Indices are on the axes of each space group's standard setting. Each crystal was relaxed beforehand in r²SCAN+rVV10 in VASP. The learned potential PET-MAD ranked its faces and endings, and with D3 chose the arrangement, and but for magnetic metals and some other magnets set the film's thinning and inner displacements and each slab's far face, which DFT holds as they are. r²SCAN+rVV10 in our DFT code (PAW, 480 eV, dipole correction) relaxed up to 6 Å on each side of the interface, and the same atoms of each slab alone, for up to three pairs of endings. The values are those of the pair with the highest work of separation less the cost of its two cuts, which is the potential's less what the bare slabs gain in DFT.", "check_against_measurements": {"summary": "The works were compared with published values for 30 pairs. The 6 pairs of solid elements, whose values rest on estimated surface energies, were 0.27 J/m² off (root mean square), but the 24 of a metal on a carbide, nitride or boride, mostly measured as liquid drops and then raised by 28% (the median by which the solid metals' calculated surface energies exceed their liquids' measured surface tensions), were 1.3 J/m² too high on average, and their differences hardly beat predicting none (1.15 against 1.26 J/m²). The work functions of 41 faces, nearly all of elements, were 0.31 eV off, and 0.11 eV too low on average. Works between other compounds, and the distance, are unchecked. About a fifth of the library was added after this comparison: most of its magnets, ordered alloys and semimetals, every crystal of over 24 atoms, and those with Pr, Nd or a noble gas.", "properties": {"work of separation": {"bar": "missed, with an error in a change of 1.18 J/m², against a bar of 0.45 and 1.44 for predicting no change", "least_change_taken_as_resolved": "1.45 J/m²"}, "contact potential": {"bar": "missed, with an error in a change of 0.41 eV, against a bar of 0.30 and 0.82 for predicting no change", "least_change_taken_as_resolved": "0.45 eV"}}}, "warnings": ["Nothing tests how far the two crystals would react in time, or whether this interface could be grown. Other faces, endings or oxygen contents can give very different values."], "caution": "Some of these results are doubtful; see the notes after them.", "substrate": {"formula": "Hf3Si2", "space_group": "P4/mbm", "lattice_lengths_A": [6.986, 6.986, 3.644], "face": "(110)", "cells_in_the_ending": 1, "outer_planes_before_relaxing": "Si, Hf at 0.5 Å, Hf₂ at 1.2 Å, Hf at 2.0 Å", "on_the_relaxed_bare_face": "each element's outermost atom lies at a depth of 0.0 Å for Si and 0.8 Å for Hf", "bare_work_function_eV": 4.43}, "film": {"formula": "Ti3InN", "space_group": "Pm-3m", "lattice_lengths_A": [4.179, 4.179, 4.179], "face": "(110)", "cells_in_the_ending": 1, "outer_planes_before_relaxing": "Ti₂, TiInN at 1.5 Å, Ti₂ at 3.0 Å", "on_the_relaxed_bare_face": "each element's outermost atom lies at a depth of 0.0 Å for Ti, 1.3 Å for In and 1.5 Å for N", "note": "The lattice lengths are the unstrained crystal's, and the bare levels the strained film's.", "bare_work_function_eV": 3.49}, "fit": "3 cells of Ti₃InN(110) on 2 of Hf₃Si₂(110), with [1-11] along [001], in 72.0 Å² and 120 atoms; the film is strained by +0.7% and −3.5% in the plane and +1.7% along its normal", "values": {"work_of_separation_J_per_m2": 4.34, "shortest_distance_across_A": 2.52, "contact_potential_eV": -0.95}, "standard_errors": {}, "definitions": {"work_of_separation_J_per_m2": "The energy to part the interface into two relaxed slabs, with the film still strained.", "shortest_distance_across_A": "The shortest distance between an atom of the substrate and one of the film.", "contact_potential_eV": "The film's work function less the substrate's, on the bare faces that join."}, "search": ["the learned potential PET-MAD, with D3's dispersion, relaxed 72 placings of 9 pairs of endings, and has a work of separation of 4.61 J/m² for this one", "Hf₃Si₂ ends, before relaxing and in one cell of its face, in Si, Hf at 0.5 Å, Hf₂ at 1.2 Å, Hf at 2.0 Å", "Ti₃InN ends, before relaxing and in one cell of its face, in Ti₂, TiInN at 1.5 Å, Ti₂ at 3.0 Å"], "other_endings": ["in the same DFT with Hf₃Si₂ ending in Hf, Hf₂ at 0.8 Å, Hf at 1.5 Å, Si at 2.0 Å, which ranks 0.40 J/m² behind: contact potential −0.66 eV and work of separation 3.89 J/m², with a bare work function of 4.15 eV for Hf₃Si₂ and Ti–Hf nearest across (its joined cell's furthest atom, of Hf, moved 0.51 Å)", "in the same DFT with Hf₃Si₂ ending in Si, Hf₂Si₂ at 1.2 Å, Si at 2.4 Å, Hf at 2.9 Å, which ranks 0.42 J/m² behind: contact potential −1.13 eV and work of separation 3.88 J/m², with a bare work function of 4.61 eV for Hf₃Si₂ and Ti–Si nearest across (its joined cell's furthest atom, of Ti, moved 0.89 Å)"], "bonding": "shortest distance across 2.52 Å (Ti–Si, the film's atom first); contacts within 1.17 times their covalent radii and 0.7 Å of both atoms' shortest: Ti–Si 12.5 per nm² at 2.52–3.04 Å, In–Si 1.4 per nm² at 2.56 Å, Ti–Hf 23.6 per nm² at 2.70–3.46 Å, In–Hf 2.8 per nm² at 3.16–3.69 Å", "structure": {"cell_A": [[7.289, 0.0, 0.0], [0.0, 9.88, 0.0], [0.0, 0.0, 38.4]], "symbols": "Hf Hf Si Si Si Hf Hf Hf Hf Si Hf Hf Si Si Si Hf Hf Hf Hf Si Hf Hf Si Si Si Hf Hf Hf Hf Si Hf Hf Si Si Si Hf Hf Hf Hf Si Hf Hf Si Si Si Hf Hf Hf Hf Si Hf Hf Si Si Si Hf Hf Hf Hf Si Ti In N Ti Ti Ti In N Ti Ti Ti In N Ti Ti Ti In N Ti Ti Ti In N Ti Ti Ti In N Ti Ti Ti In N Ti Ti Ti In N Ti Ti Ti In N Ti Ti Ti In N Ti Ti Ti In N Ti Ti Ti In N Ti Ti", "substrate_atoms": 60, "positions_from_the_learned_potential_A": [[1.82, 4.25, 6.72], [1.82, 0.69, 6.72], [7.29, 6.19, 6.57], [7.29, 8.63, 6.57], [7.29, 2.47, 7.7], [1.82, 7.41, 8.23], [7.29, 0.01, 9.05], [7.29, 4.93, 9.05], [1.82, 2.47, 9.78], [0.0, 7.41, 10.28], [1.82, 9.12, 11.5], [1.82, 5.7, 11.5], [0.0, 1.25, 11.5], [0.0, 3.69, 11.5], [0.0, 7.41, 12.73], [1.82, 2.47, 13.22], [0.0, 4.94, 13.97], [0.0, 0.0, 13.97], [1.84, 7.43, 14.73], [0.0, 2.47, 15.16], [1.84, 4.18, 16.36], [1.84, 0.74, 16.44], [0.0, 6.21, 16.39], [7.26, 8.63, 16.43], [0.01, 2.46, 17.51], [1.87, 7.48, 18.07], [7.11, 9.87, 18.85], [0.15, 4.94, 18.75], [1.55, 2.28, 19.61], [0.43, 7.15, 20.22], [5.46, 4.25, 6.72], [5.46, 0.69, 6.72], [3.64, 6.19, 6.57], [3.64, 8.63, 6.57], [3.64, 2.47, 7.7], [5.47, 7.41, 8.23], [3.64, 0.01, 9.05], [3.64, 4.93, 9.05], [5.47, 2.47, 9.78], [3.65, 7.41, 10.28], [5.47, 9.12, 11.5], [5.47, 5.7, 11.5], [3.64, 1.25, 11.5], [3.64, 3.69, 11.5], [3.64, 7.41, 12.73], [5.47, 2.47, 13.22], [3.64, 4.94, 13.97], [3.64, 0.0, 13.97], [5.46, 7.41, 14.73], [3.64, 2.47, 15.23], [5.45, 4.19, 16.42], [5.44, 0.79, 16.4], [3.64, 6.18, 16.46], [3.69, 8.65, 16.49], [3.59, 2.48, 17.7], [5.44, 7.3, 18.2], [3.74, 0.11, 19.22], [3.45, 4.91, 19.12], [5.63, 2.82, 19.48], [5.5, 8.52, 20.56], [3.64, 5.09, 31.83], [1.21, 6.74, 31.69], [4.86, 6.75, 31.56], [3.59, 7.59, 30.31], [6.12, 5.9, 30.31], [1.21, 6.74, 28.76], [3.65, 5.1, 28.75], [2.43, 8.39, 28.76], [6.09, 5.91, 27.25], [3.64, 7.57, 27.26], [3.63, 5.11, 25.81], [1.2, 6.75, 25.76], [4.84, 6.77, 25.78], [3.6, 7.53, 24.24], [5.97, 5.87, 24.29], [1.06, 6.79, 22.79], [3.57, 5.11, 22.8], [2.43, 8.32, 22.69], [5.79, 5.81, 21.21], [3.17, 7.36, 20.95], [6.07, 8.39, 31.83], [3.64, 0.15, 31.69], [0.0, 0.16, 31.56], [6.02, 1.0, 30.31], [1.26, 9.19, 30.31], [3.64, 0.15, 28.76], [6.08, 8.39, 28.75], [4.86, 1.8, 28.76], [1.23, 9.2, 27.25], [6.07, 0.98, 27.26], [6.09, 8.4, 25.84], [3.66, 0.14, 25.75], [0.05, 0.15, 25.78], [6.15, 1.0, 24.31], [1.3, 9.26, 24.24], [3.73, 0.0, 22.54], [6.12, 8.38, 23.06], [4.84, 1.71, 22.88], [1.34, 9.33, 21.21], [6.15, 1.0, 21.41], [1.21, 1.8, 31.83], [6.07, 3.45, 31.69], [2.43, 3.45, 31.56], [1.16, 4.29, 30.31], [3.69, 2.6, 30.31], [6.07, 3.45, 28.76], [1.22, 1.8, 28.75], [7.29, 5.09, 28.76], [3.66, 2.62, 27.25], [1.21, 4.27, 27.26], [1.24, 1.82, 25.8], [6.07, 3.45, 25.78], [2.43, 3.48, 25.77], [1.18, 4.29, 24.26], [3.64, 2.62, 24.3], [6.02, 3.4, 22.71], [1.26, 1.88, 22.78], [7.14, 5.1, 22.77], [3.71, 2.59, 21.4], [1.19, 4.61, 21.3]], "relaxed_positions_A": [[1.82, 4.25, 6.72], [1.82, 0.69, 6.72], [7.29, 6.19, 6.57], [7.29, 8.63, 6.57], [7.29, 2.47, 7.7], [1.82, 7.41, 8.23], [7.29, 0.01, 9.05], [7.29, 4.93, 9.05], [1.82, 2.47, 9.78], [0.0, 7.41, 10.28], [1.82, 9.12, 11.5], [1.82, 5.7, 11.5], [0.0, 1.25, 11.5], [0.0, 3.69, 11.5], [0.0, 7.41, 12.73], [1.82, 2.47, 13.22], [0.0, 4.94, 13.97], [0.0, 0.0, 13.97], [1.83, 7.43, 14.75], [0.0, 2.47, 15.17], [1.84, 4.18, 16.42], [1.84, 0.74, 16.46], [-0.0, 6.2, 16.41], [7.26, 8.63, 16.45], [0.01, 2.46, 17.53], [1.86, 7.45, 18.11], [7.13, 9.87, 18.88], [0.07, 4.94, 18.78], [1.53, 2.27, 19.66], [0.45, 7.12, 20.27], [5.46, 4.25, 6.72], [5.46, 0.69, 6.72], [3.64, 6.19, 6.57], [3.64, 8.63, 6.57], [3.64, 2.47, 7.7], [5.47, 7.41, 8.23], [3.64, 0.01, 9.05], [3.64, 4.93, 9.05], [5.47, 2.47, 9.78], [3.65, 7.41, 10.28], [5.47, 9.12, 11.5], [5.47, 5.7, 11.5], [3.64, 1.25, 11.5], [3.64, 3.69, 11.5], [3.64, 7.41, 12.73], [5.47, 2.47, 13.22], [3.64, 4.94, 13.97], [3.64, 0.0, 13.97], [5.46, 7.41, 14.75], [3.64, 2.47, 15.24], [5.44, 4.18, 16.44], [5.44, 0.78, 16.45], [3.64, 6.17, 16.49], [3.67, 8.65, 16.52], [3.6, 2.49, 17.74], [5.45, 7.3, 18.23], [3.71, 0.1, 19.18], [3.52, 4.91, 19.12], [5.68, 2.8, 19.53], [5.47, 8.57, 20.56], [3.67, 5.09, 31.91], [1.24, 6.73, 31.77], [4.89, 6.74, 31.64], [3.62, 7.58, 30.39], [6.15, 5.89, 30.39], [1.24, 6.73, 28.84], [3.67, 5.09, 28.83], [2.46, 8.38, 28.84], [6.11, 5.9, 27.33], [3.67, 7.56, 27.34], [3.64, 5.11, 25.87], [1.22, 6.75, 25.82], [4.86, 6.75, 25.84], [3.61, 7.53, 24.29], [5.97, 5.85, 24.33], [1.08, 6.79, 22.87], [3.56, 5.09, 22.81], [2.44, 8.33, 22.74], [5.82, 5.82, 21.28], [3.18, 7.37, 21.0], [6.1, 8.38, 31.91], [3.67, 0.15, 31.77], [0.03, 0.15, 31.64], [6.05, 0.99, 30.39], [1.29, 9.18, 30.39], [3.67, 0.15, 28.84], [6.1, 8.39, 28.83], [4.88, 1.79, 28.84], [1.25, 9.2, 27.33], [6.1, 0.98, 27.34], [6.11, 8.37, 25.86], [3.68, 0.13, 25.81], [0.06, 0.14, 25.84], [6.14, 0.99, 24.37], [1.3, 9.27, 24.28], [3.71, 0.05, 22.64], [6.1, 8.37, 23.03], [4.85, 1.74, 22.93], [1.35, 9.3, 21.22], [6.14, 1.0, 21.49], [1.24, 1.8, 31.91], [6.1, 3.44, 31.77], [2.46, 3.45, 31.64], [1.19, 4.29, 30.39], [3.72, 2.6, 30.39], [6.1, 3.44, 28.84], [1.24, 1.8, 28.83], [7.31, 5.09, 28.84], [3.68, 2.61, 27.33], [1.24, 4.27, 27.34], [1.25, 1.81, 25.85], [6.08, 3.44, 25.85], [2.44, 3.46, 25.84], [1.18, 4.3, 24.34], [3.65, 2.63, 24.37], [6.05, 3.42, 22.81], [1.27, 1.89, 22.78], [7.19, 5.09, 22.82], [3.73, 2.58, 21.43], [1.18, 4.58, 21.33]], "largest_force_eV_per_A": 0.044}, "notes_on_the_results": {"warnings": ["The joined cell has rearranged, moving an atom of Si in Hf₃Si₂ by 2.2 Å, and another search could end elsewhere.", "Alone, the slab of Hf₃Si₂ has rearranged, moving an atom of Si by 2.6 Å. Its bare levels are that slab's, and the work is measured against it."]}, "run_times": ["structure search with the learned potential PET-MAD and D3 (120 atoms): 305 s on 16 vCPUs (AMD EPYC).", "r²SCAN+rVV10 relaxation of a slab in our DFT code, 7 runs (60 to 120 atoms): 67 to 393 s each on 16 vCPUs (AMD EPYC, Intel Xeon).", "r²SCAN+rVV10 single point of a slab in our DFT code, 7 runs (60 to 120 atoms): 85 to 1,789 s each on 16 vCPUs (AMD EPYC, Intel Xeon)."]}